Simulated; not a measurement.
{"formula": "Sr2MnPt4Sn3", "space_group": "P-4m2", "property": "plasma frequency and Fermi velocity", "method": {"name": "r²SCAN", "program": "The DFT code and BoltzTraP2 26.3.1", "known_error": "In our tests on 28 metals, its plasma frequencies missed the measured ones by 13% in the median and were mostly too high, most of all in the magnets Fe and FeSn, at 1.7 and 2.6 times the measured."}, "notes": ["BoltzTraP2 interpolated the bands from 117 irreducible k-points. The sums over the Fermi surface are at 300 K, without spin–orbit coupling. The plasma frequency is Drude's, unscreened. All electrons are taken to have one mean free path λ, which isn't calculated. Correlations that make electrons heavier are left out.", "These are the figures of the magnetic order that is given, and can change much with that order.", "The remaining notes are on the crystal's structure and ground state.", "r²SCAN can give a metal moments that are too large, or that the real one lacks, and can choose the wrong order."], "structure": {"cell": {"a": 4.617, "c": 10.61}, "sites": [["Sr", "2g", 0, 0.5, 0.254], ["Mn", "1a", 0, 0, 0], ["Pt", "1c", 0.5, 0.5, 0.5], ["Pt", "1d", 0, 0, 0.5], ["Pt", "2g", 0, 0.5, 0.8755], ["Sn", "1b", 0.5, 0.5, 0], ["Sn", "2g", 0, 0.5, 0.6268]], "relaxed_in": "r²SCAN", "starting_structure": "a calculated one from the Alexandria database"}, "values": {"plasma_frequency_eV": 3.17, "rms_fermi_velocity_1e5_m_per_s": 4.48, "resistivity_times_mean_free_path_1e-16_ohm_m2": 23.8, "lowest_plasma_frequency_eV": 1.37, "highest_plasma_frequency_eV": 3.76, "resistivity_times_mean_free_path_along_best_axis_1e-16_ohm_m2": 17.4, "resistivity_times_mean_free_path_along_worst_axis_1e-16_ohm_m2": 90.0}, "ground_state": {"method": "r²SCAN", "program": "dft", "energy_above_hull_meV_per_atom": 43, "magnetic_order": "antiferromagnetic"}, "notes_on_the_results": {"notes": ["The plasma frequency is 3.76 eV in the ab plane and 1.37 along c, with a root mean square of 3.17. On their own k-mesh, these sums have 0.43 states per eV and atom at the Fermi level.", "The resistivity times λ is 17.4 × 10⁻¹⁶ Ω m² in the ab plane and 90.0 along c, with a harmonic mean of 23.8."]}, "run_times": {"this_property": ["r²SCAN single point with band energies, 5 runs (20 atoms, 243 k-points, spin-polarised): from 57 s (bands at 20 k-points) to 5.4 min (bands at 320 k-points) on 16 vCPUs (AMD EPYC), summing to 13 min.", "BoltzTraP2, band interpolation and Boltzmann transport, 3 runs (20 atoms): from 4 s (18 bands, 20 irreducible k-points) to 8 s (20 bands, 117 irreducible k-points) on 4 vCPUs (Intel Xeon), summing to 17 s.", "Together these used 3.6 vCPU-hours."]}}